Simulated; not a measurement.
{"formula": "C4H12Si", "space_group": "Pnma", "property": "band gap", "method": {"name": "HSE06, without phonons or spin–orbit coupling, but for the values that name the coupling", "program": "dft", "known_error": "In our tests on crystals of molecules or rare-gas atoms, HSE06's gap was 2 to 4.6 eV narrower than our G₀W₀'s and 3.8 narrower than one measured band gap, though 0.3 above one edge of absorption."}, "structure": {"cell": {"a": 12.685, "b": 7.963, "c": 6.149}, "sites": [["Si", "4c", 0.1542, 0.25, 0.1313], ["C", "4c", 0.1516, 0.25, 0.8265], ["C", "4c", 0.2952, 0.25, 0.2223], ["C", "8d", 0.0854, 0.059, 0.2382], ["H", "4c", 0.071, 0.25, 0.7633], ["H", "4c", 0.3015, 0.25, 0.3996], ["H", "8d", 0.003, 0.0576, 0.1869], ["H", "8d", 0.0864, 0.0578, 0.416], ["H", "8d", 0.1218, 0.5574, 0.1812], ["H", "8d", 0.163, 0.6398, 0.6611], ["H", "8d", 0.1918, 0.1392, 0.7621]], "relaxed_in": "r²SCAN+rVV10", "starting_structure": "a calculated one from the Materials Project"}, "values": {"band_gap_eV": 7.21, "gap_type": "direct", "valence_top_at": "Γ", "conduction_bottom_at": "Γ", "least_direct_gap_eV": 7.21, "band_gap_with_spin_orbit_eV": 7.21}, "ground_state": {"method": "r²SCAN+rVV10", "program": "dft", "energy_above_hull_meV_per_atom": 32, "band_gap_eV": 6.22, "magnetic_order": "none"}, "notes_on_the_results": {"notes": ["Spin–orbit coupling doesn't change the gap in r²SCAN on this structure, and so is taken not to change HSE06's."]}, "run_times": {"this_property": ["HSE06 single point with band energies (68 atoms, 12 k-points, bands at 6 k-points): 27 s on 16 vCPUs (AMD EPYC).", "r²SCAN single point, 2 runs (68 atoms): 6 s (18 k-points) and 11 s (72 k-points) on 16 vCPUs (AMD EPYC).", "r²SCAN single point with band energies, 2 runs (68 atoms, 18 k-points): 8 s (bands at 4 k-points) and 13 s (bands at 42 k-points) on 16 vCPUs (AMD EPYC).", "r²SCAN+SOC single point with band energies (68 atoms, 18 k-points, with a search for the band edges over many further k-points): 19 s on 16 vCPUs (AMD EPYC).", "Together these used 22 vCPU-minutes.", "Of these, the runs added for a study of the band edges with spin–orbit coupling (methods run: r²SCAN, r²SCAN+SOC) used 15 vCPU-minutes.", "A calculation may also rest on runs that weren't added for it."]}}